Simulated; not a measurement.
{"formula": "Ti3Al2Sn", "space_group": "Cmmm", "property": "Bader charges", "method": {"name": "r²SCAN, with Bader's analysis of the density", "program": "our DFT code", "known_error": "In our tests on over 100 crystals, our DFT code's and VASP's mean charges of an element differed by 0.01 e in the median, and by about 0.3 e at most, in perchlorates, where our DFT code's match a calculation with all the electrons."}, "notes": ["A Bader charge is not an oxidation state: in a salt it's usually smaller, and in an alloy it also counts how the atoms share the space.", "Our own script averages the atoms' charges, and gives any maximum of the density on a bond between two like atoms of a non-metal or metalloid to those atoms.", "Electrons between the atoms, as in an electride, count as an atom's unless the density has a maximum there.", "The values leave out spin–orbit coupling."], "caution": "The crystal's structure or ground state is in some doubt; see the notes after the results.", "values": {"mean_charges_e": {"Ti": 0.8, "Al": -0.42, "Sn": -1.56}, "mean_basin_volumes_Å3": {"Ti": 13.1, "Al": 17.9, "Sn": 27.1}}, "structure": {"cell": {"a": 4.052, "b": 12.19, "c": 4.137}, "sites": [["Ti", "2a", 0, 0, 0], ["Ti", "4i", 0, 0.3304, 0], ["Al", "4j", 0, 0.1732, 0.5], ["Sn", "2c", 0.5, 0, 0.5]], "relaxed_in": "r²SCAN", "starting_structure": "a calculated one from the Alexandria database"}, "ground_state": {"method": "r²SCAN", "program": "our DFT code", "energy_above_hull_meV_per_atom": 38, "magnetic_order": "antiferromagnetic", "kind_of_order_is_decided_in_this_method": false}, "notes_on_the_results": {"notes": ["The remaining notes are on the crystal's structure and ground state.", "The magnetic order is undecided, since the lowest states are too close to rank with confidence. Only some starts reach its moments, and DFT often gives such a metal moments that the real one lacks, so this one's may not be real."]}, "run_times": {"this_property": ["Our DFT code, r²SCAN single point with Bader charges (12 atoms, 432 k-points, spin-polarised): 31 s on 16 vCPUs (AMD EPYC)."]}}